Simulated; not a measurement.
{"title": "Infrared bands before and after a step. First ligand exchange, on β-Si₃N₄(0001) with 6.0 NH₂ and 6.0 NH per nm²: SiMe₃(NMe₂) binds at N–H and loses Me as CH₄", "sort": "first ligand exchange", "process": "Steps of this sort occur in an inhibitor's adsorption for area-selective deposition. These molecules and this surface are one of many combinations that were calculated for comparison, and need not be a working process.", "equation": "N–H* + SiMe₃(NMe₂) → N–SiMe₂(NMe₂)* + CH₄", "notation": "A star marks what is bound to the surface. Me is methyl and NMe₂ is dimethylamido.", "surface": "β-Si₃N₄(0001) with 6.0 NH₂ and 6.0 NH per nm²", "molecules": ["SiMe₃(NMe₂), (dimethylamino)trimethylsilane (DMATMS)", "CH₄, methane"], "series": [{"series": "on several surfaces: SiMe₃(NMe₂) binds at X–H and loses Me as CH₄", "what_changes": "the surface", "here": "β-Si₃N₄(0001) with 6.0 NH₂ and 6.0 NH per nm²"}, {"series": "on β-Si₃N₄(0001) with 6.0 NH₂ and 6.0 NH per nm²: a precursor of Si binds at N–H and loses Me as CH₄", "what_changes": "the rest of the precursor", "here": "SiMe₃(NMe₂)"}, {"series": "on β-Si₃N₄(0001) with 6.0 NH₂ and 6.0 NH per nm²: SiMe₃(NMe₂) binds at N–H and loses L as HL", "what_changes": "which ligand L reacts", "here": "Me"}], "method": {"structures": "The slab was cut from the bulk crystal, with five atomic planes. Its lowest layers are held at the bulk's places, and their cut bonds are capped with H. Its top was annealed with the learned potential PET-MAD-S 1.6, and r²SCAN+rVV10 then chose among several forms. The cell has r²SCAN+rVV10's own lattice constants. The crystal's own narrow channels run straight through the slab, to its held back. A learned potential (or in a few steps a rule) proposed the step's product, and r²SCAN+rVV10 in our DFT code relaxed it and the surface before the step. Lower forms may exist. The periodic cell is 13.16 by 13.16 Å at 120°, with about 10 Å of vacuum along z. For this record each method relaxed all but the 60 held atoms again, in that same cell, by our quasi-Newton optimiser on VASP's forces, to 0.015 eV/Å unless a doubt says otherwise.", "dft": "Plane-wave PAW DFT in VASP 6.6.1, with a cutoff of 520 eV, the Γ point alone, Gaussian smearing of 0.01 eV, a dipole correction, and no spin unless a note says so. A value is r²SCAN+rVV10's unless it names another method.", "vibrations": "Each method's force constants are from central differences of its forces, at ±0.03 Å, or ±0.015 Å for an H on C, N, O, F or another H. Only the atoms whose positions are listed move: the added and the reacting groups, some other groups whose bond to H the step stretches, shortens or turns, and some of the atoms that hold them. The others are held in place, and atoms that a translation of the slab relates share their constants.", "bands": "A band gathers nearby modes with one assignment, and gives their summed intensity and their mean wavenumber, weighted by the intensities of r²SCAN+rVV10's modes. Another method's modes, and those with every moving H replaced by D, are matched by overlap, and left out where that is poor. Modes under 300 cm⁻¹ aren't given, nor the slab's own, nor most that are dark because like groups move out of phase. A band's coupling is the kinetic energy that the held neighbours would have as free masses, as a share of its own. It's stated from 4%, where the band is less sure, and the band is left out from 8%, or from 30% for a ligand's own motion. Some that are given still lie among the slab's own phonons, and would mix with them.", "assignments": "Our code makes the assignments, by each bond's share of the potential energy and the bends' kinetic energies. Shares are rough for bends, and for bonds in a ring or a bridge, so a name with a share under half is unsure too. “On” lists a group's bonded neighbours, and a dash says nothing of a bond's order. Symmetric and antisymmetric compare a bridge's bonds to like atoms, and otherwise the like bonds of the atom that is named first. A skeletal bend changes the directions of the named atom's bonds to heavy atoms. Its share is scaled down above 1100 cm⁻¹, where such motion is mostly recoil. A group is called hydrogen-bonded if its H points towards a C, N, O or F within 2.2 Å, and weakly so within 2.6 Å. Those limits are 2.3 and 2.9 Å for a heavier chalcogen or halogen, and 1.8 and 2.05 Å for a hydride. A force constant is the Cartesian one between the bond's two atoms, along the bond, and not a valence one.", "intensities": "An intensity is the usual double-harmonic one, per mole of cells, for only the named directions of the field. The normal one is from the slope of the whole cell's dipole, so it includes the slab's screening, and is that for a field in the vacuum. That slope is found from the forces in fields of ±0.1 V/Å in PBEsol, and otherwise from the displacements. The in-plane one sums both directions, from PBEsol's Born charges by perturbation theory, with no dipole correction. These are rough on so few k-points, and what their sum misses zero by is taken off the slab's own heavy atoms. ", "anharmonicity": "“With anharmonicity” is an estimate for stretches of H, which takes each bond as a Morse oscillator whose exponent is from DFT's forces at ±0.06 Å, with one exponent for all of a carbon's H. It's rough for hydrogen-bonded groups."}, "known_errors": ["Against 27 measured bands of groups on oxides and nitrides, mostly as powders or films, r²SCAN+rVV10's wavenumbers (with anharmonicity for stretches of H, and otherwise harmonic) are a median 1.5% off, or 27 cm⁻¹, with 11 too high. 25 are within 6%, and the worst is 9% off. Of 24 differences of 20 cm⁻¹ or more between like bands, 19 have the right sign, and their median error is 60%. 2 more measured bands couldn't be matched with a calculated one. 1 hadn't finished, and couldn't turn the verdict. That missed our marks, which were a median of 2.5%, nine in ten within 6%, four signs in five, and differences to 50%.", "Intensities weren't checked on surfaces. In 21 measured bands of 8 small gases, r²SCAN+rVV10's are a median 18% off, and lie between 0.7 and 1.6 times the measured ones, which are themselves unsure by 10 to 20%.", "The former's intensities of over 10 km/mol changed by a median of under 1% (at most 87%).", "The former's intensities of over 10 km/mol changed by a median 3% (at most 25%).", "Wavenumbers are unscaled, and are for this one structure at rest, with its periodic images moving in phase. Overtones, Fermi resonances, line widths, temperature, other conformers and sites, and coupling to groups that are held are all left out."], "before_the_step": {"moving_atoms": "Si₄N₄H₈", "modes_given": "20 of 48", "bands": [{"assignment": "antisymmetric N–H stretch of weakly hydrogen-bonded NH₂ on Si", "at": "N134 N142 N152 N153", "modes": 4, "harmonic_per_cm": {"r²SCAN+rVV10": 3600, "rev-vdW-DF2": 3491, "PBEsol": 3509}, "with_anharmonicity_per_cm": 3441, "harmonic_with_D_per_cm": 2654, "bond_Å": {"r²SCAN+rVV10": 1.011, "rev-vdW-DF2": 1.021, "PBEsol": 1.023}, "force_constant_eV_per_Å2": 41.8, "hydrogen_bond": "2.24 Å from H to N"}, {"assignment": "symmetric N–H stretch of weakly hydrogen-bonded NH₂ on Si", "at": "N134 N142 N152 N153", "modes": 4, "harmonic_per_cm": {"r²SCAN+rVV10": 3499, "rev-vdW-DF2": 3392, "PBEsol": 3367}, "with_anharmonicity_per_cm": 3340, "harmonic_with_D_per_cm": 2529, "normal_intensity_km_per_mol": {"r²SCAN+rVV10": 0.0, "rev-vdW-DF2": 0.1, "PBEsol": 7.7}, "bond_Å": {"r²SCAN+rVV10": 1.011, "rev-vdW-DF2": 1.021, "PBEsol": 1.023}, "force_constant_eV_per_Å2": 41.8, "hydrogen_bond": "2.24 Å from H to N"}, {"assignment": "scissor of NH₂ on Si", "at": "N134 N142 N152 N153", "modes": 4, "harmonic_per_cm": {"r²SCAN+rVV10": 1530, "rev-vdW-DF2": 1481, "PBEsol": 1443}, "range_per_cm": [1524, 1533], "by_field_per_cm": {"normal": 1532, "in_plane": 1526}, "harmonic_with_D_per_cm": 1149}, {"assignment": "rock of NH₂ on Si", "at": "N134 N142 N152 N153", "modes": 4, "harmonic_per_cm": {"r²SCAN+rVV10": 882, "rev-vdW-DF2": 869, "PBEsol": 875}, "range_per_cm": [873, 896], "by_field_per_cm": {"normal": 889, "in_plane": 882}, "harmonic_with_D_per_cm": 713}, {"assignment": "Si–N stretch of NH₂ on Si", "at": "N134 N142 N152 N153", "mixed_with": "motion of the slab's own bonds (14%)", "modes": 4, "harmonic_per_cm": {"r²SCAN+rVV10": 836, "rev-vdW-DF2": 811, "PBEsol": 827}, "range_per_cm": [833, 844], "by_field_per_cm": {"normal": 844, "in_plane": 835}, "harmonic_with_D_per_cm": 794, "bond_Å": {"r²SCAN+rVV10": 1.728, "rev-vdW-DF2": 1.741, "PBEsol": 1.732}, "force_constant_eV_per_Å2": 20.2}], "strongest_left_out_for_their_coupling": ["wag of NH₂ on Si", "torsion of NH₂ on Si"], "agreement": "rev-vdW-DF2's wavenumbers lie a mean 2.8% below r²SCAN+rVV10's, and it agrees on the order of 2 of 2 pairs of bands 20 to 200 cm⁻¹ apart. PBEsol's wavenumbers lie a mean 2.8% below r²SCAN+rVV10's, and it agrees on the order of 2 of 2 pairs of bands 20 to 200 cm⁻¹ apart."}, "after_the_step": {"moving_atoms": "Si₅C₄H₁₉N₅", "modes_given": "55 of 99", "bands": [{"assignment": "antisymmetric N–H stretch of weakly hydrogen-bonded NH₂ on Si", "at": "N142 N152 N153", "modes": 3, "harmonic_per_cm": {"r²SCAN+rVV10": 3604, "rev-vdW-DF2": 3497, "PBEsol": 3509}, "range_per_cm": [3590, 3616], "by_field_per_cm": {"normal": 3609, "in_plane": 3604}, "with_anharmonicity_per_cm": 3445, "harmonic_with_D_per_cm": 2656, "bond_Å": {"r²SCAN+rVV10": 1.011, "rev-vdW-DF2": 1.02, "PBEsol": 1.022}, "force_constant_eV_per_Å2": 42.0, "hydrogen_bond": "2.30 Å from H to N"}, {"assignment": "symmetric N–H stretch of weakly hydrogen-bonded NH₂ on Si", "at": "N142 N152 N153", "modes": 3, "harmonic_per_cm": {"r²SCAN+rVV10": 3486, "rev-vdW-DF2": 3380, "PBEsol": 3363}, "range_per_cm": [3462, 3497], "by_field_per_cm": {"normal": 3463, "in_plane": 3489}, "with_anharmonicity_per_cm": 3326, "harmonic_with_D_per_cm": 2521, "bond_Å": {"r²SCAN+rVV10": 1.012, "rev-vdW-DF2": 1.022, "PBEsol": 1.024}, "force_constant_eV_per_Å2": 41.4, "hydrogen_bond": "2.27 Å from H to N"}, {"assignment": "N–H stretch of hydrogen-bonded NH on two Si", "at": "N134", "modes": 1, "harmonic_per_cm": {"r²SCAN+rVV10": 3326, "rev-vdW-DF2": 3204, "PBEsol": 3123}, "with_anharmonicity_per_cm": 3140, "harmonic_with_D_per_cm": 2429, "bond_Å": {"r²SCAN+rVV10": 1.024, "rev-vdW-DF2": 1.035, "PBEsol": 1.042}, "force_constant_eV_per_Å2": 36.4, "hydrogen_bond": "1.97 Å from H to N"}, {"assignment": "antisymmetric C–H stretch of CH₃ on N", "at": "C173 C175", "modes": 2, "harmonic_per_cm": {"r²SCAN+rVV10": 3103, "rev-vdW-DF2": 3019, "PBEsol": 3022}, "range_per_cm": [3099, 3107], "by_field_per_cm": {"normal": 3107, "in_plane": 3102}, "with_anharmonicity_per_cm": 2977, "harmonic_with_D_per_cm": 2293, "normal_intensity_km_per_mol": {"r²SCAN+rVV10": 5.3, "rev-vdW-DF2": 4.5, "PBEsol": 4.0}, "in_plane_intensity_km_per_mol": {"PBEsol": 31}, "bond_Å": {"r²SCAN+rVV10": 1.092, "rev-vdW-DF2": 1.1, "PBEsol": 1.103}, "force_constant_eV_per_Å2": 29.9}, {"assignment": "antisymmetric C–H stretch of CH₃ on Si", "at": "C165 C169", "modes": 4, "harmonic_per_cm": {"r²SCAN+rVV10": 3088, "rev-vdW-DF2": 3003, "PBEsol": 3030}, "range_per_cm": [3078, 3094], "with_anharmonicity_per_cm": 2960, "harmonic_with_D_per_cm": 2284, "normal_intensity_km_per_mol": {"r²SCAN+rVV10": 20, "rev-vdW-DF2": 18, "PBEsol": 9.7}, "in_plane_intensity_km_per_mol": {"PBEsol": 19}, "bond_Å": {"r²SCAN+rVV10": 1.095, "rev-vdW-DF2": 1.103, "PBEsol": 1.104}, "force_constant_eV_per_Å2": 29.9}, {"assignment": "symmetric C–H stretch of CH₃ on Si", "at": "C165 C169", "modes": 2, "harmonic_per_cm": {"r²SCAN+rVV10": 3002, "rev-vdW-DF2": 2925, "PBEsol": 2939}, "with_anharmonicity_per_cm": 2873, "harmonic_with_D_per_cm": 2156, "normal_intensity_km_per_mol": {"r²SCAN+rVV10": 5.9, "rev-vdW-DF2": 5.1, "PBEsol": 5.0}, "in_plane_intensity_km_per_mol": {"PBEsol": 6.8}, "bond_Å": {"r²SCAN+rVV10": 1.095, "rev-vdW-DF2": 1.104, "PBEsol": 1.104}, "force_constant_eV_per_Å2": 29.8}, {"assignment": "C–H stretch of CH₃ on N", "at": "C173 C175", "modes": 2, "harmonic_per_cm": {"r²SCAN+rVV10": 2990, "rev-vdW-DF2": 2905, "PBEsol": 2910}, "range_per_cm": [2984, 3004], "with_anharmonicity_per_cm": 2863, "harmonic_with_D_per_cm": 2207, "normal_intensity_km_per_mol": {"r²SCAN+rVV10": 4.0, "rev-vdW-DF2": 2.8, "PBEsol": 6.9}, "in_plane_intensity_km_per_mol": {"PBEsol": 110}, "bond_Å": {"r²SCAN+rVV10": 1.099, "rev-vdW-DF2": 1.108, "PBEsol": 1.11}, "force_constant_eV_per_Å2": 28.0}, {"assignment": "C–H stretch of CH₃ on N", "at": "C173 C175", "modes": 2, "harmonic_per_cm": {"r²SCAN+rVV10": 2926, "rev-vdW-DF2": 2841, "PBEsol": 2854}, "range_per_cm": [2920, 2930], "with_anharmonicity_per_cm": 2800, "harmonic_with_D_per_cm": 2110, "normal_intensity_km_per_mol": {"r²SCAN+rVV10": 120, "rev-vdW-DF2": 120, "PBEsol": 110}, "in_plane_intensity_km_per_mol": {"PBEsol": 73}, "bond_Å": {"r²SCAN+rVV10": 1.103, "rev-vdW-DF2": 1.112, "PBEsol": 1.114}, "force_constant_eV_per_Å2": 26.8}, {"assignment": "scissor of NH₂ on Si", "at": "N142 N152 N153", "modes": 3, "harmonic_per_cm": {"r²SCAN+rVV10": 1530, "rev-vdW-DF2": 1481, "PBEsol": 1445}, "range_per_cm": [1526, 1536], "harmonic_with_D_per_cm": 1147}, {"assignment": "antisymmetric deformation of CH₃ on N", "at": "C173 C175", "share_percent": 77, "modes": 4, "harmonic_per_cm": {"r²SCAN+rVV10": 1486, "rev-vdW-DF2": 1443, "PBEsol": 1416}, "range_per_cm": [1462, 1507], "by_field_per_cm": {"normal": 1493, "in_plane": 1481}, "harmonic_with_D_per_cm": 1069, "normal_intensity_km_per_mol": {"r²SCAN+rVV10": 19, "rev-vdW-DF2": 15, "PBEsol": 17}, "in_plane_intensity_km_per_mol": {"PBEsol": 31}}, {"assignment": "antisymmetric deformation of CH₃ on Si", "at": "C165 C169", "share_percent": 78, "modes": 4, "harmonic_per_cm": {"r²SCAN+rVV10": 1453, "rev-vdW-DF2": 1412, "PBEsol": 1387}, "range_per_cm": [1438, 1461], "harmonic_with_D_per_cm": 1046, "normal_intensity_km_per_mol": {"r²SCAN+rVV10": 1.3, "rev-vdW-DF2": 3.9, "PBEsol": 0.9}, "in_plane_intensity_km_per_mol": {"PBEsol": 13}}, {"assignment": "umbrella of CH₃ on N", "at": "C173 C175", "share_percent": 74, "mixed_with": "antisymmetric deformation of CH₃ on Si (19%)", "modes": 2, "harmonic_per_cm": {"r²SCAN+rVV10": 1445, "rev-vdW-DF2": 1407, "PBEsol": 1381}, "range_per_cm": [1427, 1452], "harmonic_with_D_per_cm": 1098, "normal_intensity_km_per_mol": {"r²SCAN+rVV10": 1.1, "rev-vdW-DF2": 1.3, "PBEsol": 6.0}, "in_plane_intensity_km_per_mol": {"PBEsol": 3.5}}, {"assignment": "rock of CH₃ on N", "at": "C173 C175", "share_percent": 58, "mixed_with": "antisymmetric deformation of CH₃ on N (17%)", "modes": 1, "harmonic_per_cm": {"r²SCAN+rVV10": 1289, "rev-vdW-DF2": 1251, "PBEsol": 1250}, "normal_intensity_km_per_mol": {"r²SCAN+rVV10": 10, "rev-vdW-DF2": 9.5, "PBEsol": 13}, "in_plane_intensity_km_per_mol": {"PBEsol": 53}}, {"assignment": "umbrella of CH₃ on Si", "at": "C165 C169", "modes": 2, "harmonic_per_cm": {"r²SCAN+rVV10": 1261, "rev-vdW-DF2": 1233, "PBEsol": 1205}, "range_per_cm": [1257, 1266], "by_field_per_cm": {"normal": 1257, "in_plane": 1266}, "harmonic_with_D_per_cm": 1000, "normal_intensity_km_per_mol": {"r²SCAN+rVV10": 49, "rev-vdW-DF2": 11, "PBEsol": 13}, "in_plane_intensity_km_per_mol": {"PBEsol": 130}}, {"assignment": "bend of NH on two Si", "at": "N134", "share_percent": 62, "mixed_with": "umbrella of CH₃ on Si (30%)", "modes": 1, "harmonic_per_cm": {"r²SCAN+rVV10": 1256, "rev-vdW-DF2": 1225, "PBEsol": 1217}}, {"assignment": "antisymmetric N–C stretch of CH₃ on N", "at": "C173 C175", "share_percent": 76, "modes": 1, "harmonic_per_cm": {"r²SCAN+rVV10": 1185, "rev-vdW-DF2": 1160, "PBEsol": 1192}, "harmonic_with_D_per_cm": 1176, "bond_Å": {"r²SCAN+rVV10": 1.453, "rev-vdW-DF2": 1.457, "PBEsol": 1.447}, "force_constant_eV_per_Å2": 20.5}, {"assignment": "rock of CH₃ on N", "at": "C173 C175", "modes": 1, "harmonic_per_cm": {"r²SCAN+rVV10": 1164, "rev-vdW-DF2": 1130, "PBEsol": 1117}, "harmonic_with_D_per_cm": 932, "normal_intensity_km_per_mol": {"r²SCAN+rVV10": 1.9, "rev-vdW-DF2": 1.5, "PBEsol": 0.9}, "in_plane_intensity_km_per_mol": {"PBEsol": 1.7}}, {"assignment": "rock of CH₃ on N", "at": "C173 C175", "modes": 1, "harmonic_per_cm": {"r²SCAN+rVV10": 1121, "rev-vdW-DF2": 1086, "PBEsol": 1075}, "harmonic_with_D_per_cm": 856, "normal_intensity_km_per_mol": {"r²SCAN+rVV10": 0.1, "rev-vdW-DF2": 0.0, "PBEsol": 0.0}, "in_plane_intensity_km_per_mol": {"PBEsol": 0.2}}, {"assignment": "rock of CH₃ on N", "at": "C173 C175", "share_percent": 75, "mixed_with": "antisymmetric N–C stretch of CH₃ on N (19%)", "modes": 1, "harmonic_per_cm": {"r²SCAN+rVV10": 1078, "rev-vdW-DF2": 1046, "PBEsol": 1039}, "harmonic_with_D_per_cm": 834, "normal_intensity_km_per_mol": {"r²SCAN+rVV10": 0.3, "rev-vdW-DF2": 0.2, "PBEsol": 0.1}, "in_plane_intensity_km_per_mol": {"PBEsol": 0.9}}, {"assignment": "symmetric N–C stretch of CH₃ on N", "at": "C173 C175", "share_percent": 60, "mixed_with": "rock of CH₃ on N (19%)", "modes": 1, "harmonic_per_cm": {"r²SCAN+rVV10": 990, "rev-vdW-DF2": 960, "PBEsol": 979}, "bond_Å": {"r²SCAN+rVV10": 1.453, "rev-vdW-DF2": 1.457, "PBEsol": 1.447}, "force_constant_eV_per_Å2": 20.5}, {"assignment": "antisymmetric Si–N stretch of NH on two Si", "at": "N134", "modes": 1, "harmonic_per_cm": {"r²SCAN+rVV10": 987, "rev-vdW-DF2": 954, "PBEsol": 959}, "bond_Å": {"r²SCAN+rVV10": 1.718, "rev-vdW-DF2": 1.731, "PBEsol": 1.727}, "force_constant_eV_per_Å2": 19.8}, {"assignment": "rock of NH₂ on Si", "at": "N142 N152 N153", "modes": 3, "harmonic_per_cm": {"r²SCAN+rVV10": 895, "rev-vdW-DF2": 880, "PBEsol": 882}, "range_per_cm": [890, 907], "by_field_per_cm": {"normal": 904, "in_plane": 895}, "harmonic_with_D_per_cm": 720}, {"assignment": "rock of CH₃ on Si", "at": "C165 C169", "share_percent": 56, "modes": 2, "harmonic_per_cm": {"r²SCAN+rVV10": 850, "rev-vdW-DF2": 830, "PBEsol": 823}, "range_per_cm": [844, 855], "harmonic_with_D_per_cm": 753}, {"assignment": "Si–N stretch of NH₂ on Si", "at": "N142 N152 N153", "share_percent": 75, "mixed_with": "motion of the slab's own bonds (17%)", "modes": 3, "harmonic_per_cm": {"r²SCAN+rVV10": 846, "rev-vdW-DF2": 817, "PBEsol": 834}, "range_per_cm": [829, 859], "harmonic_with_D_per_cm": 802, "bond_Å": {"r²SCAN+rVV10": 1.727, "rev-vdW-DF2": 1.739, "PBEsol": 1.731}, "force_constant_eV_per_Å2": 20.3}, {"assignment": "antisymmetric Si–C stretch of CH₃ on Si", "at": "C165 C169", "share_percent": 38, "mixed_with": "rock of CH₃ on Si (34%); skeletal bend at Si on two C and two N (21%)", "modes": 1, "harmonic_per_cm": {"r²SCAN+rVV10": 785, "rev-vdW-DF2": 766, "PBEsol": 762}, "harmonic_with_D_per_cm": 695, "bond_Å": {"r²SCAN+rVV10": 1.87, "rev-vdW-DF2": 1.882, "PBEsol": 1.875}, "force_constant_eV_per_Å2": 14.4}, {"assignment": "rock of CH₃ on Si", "at": "C165 C169", "modes": 1, "harmonic_per_cm": {"r²SCAN+rVV10": 749, "rev-vdW-DF2": 735, "PBEsol": 719}, "harmonic_with_D_per_cm": 575, "normal_intensity_km_per_mol": {"r²SCAN+rVV10": 0.0, "rev-vdW-DF2": 0.0, "PBEsol": 1.0}, "in_plane_intensity_km_per_mol": {"PBEsol": 0.8}}, {"assignment": "symmetric Si–C stretch of CH₃ on Si", "at": "C165 C169", "share_percent": 29, "mixed_with": "symmetric Si–N stretch of NH on two Si (17%)", "modes": 2, "harmonic_per_cm": {"r²SCAN+rVV10": 692, "rev-vdW-DF2": 673, "PBEsol": 674}, "range_per_cm": [690, 702], "bond_Å": {"r²SCAN+rVV10": 1.871, "rev-vdW-DF2": 1.883, "PBEsol": 1.876}, "force_constant_eV_per_Å2": 14.4}, {"assignment": "antisymmetric Si–C stretch of CH₃ on Si", "at": "C165 C169", "share_percent": 49, "mixed_with": "rock of CH₃ on Si (43%)", "modes": 1, "harmonic_per_cm": {"r²SCAN+rVV10": 675, "rev-vdW-DF2": 660, "PBEsol": 655}, "harmonic_with_D_per_cm": 542, "normal_intensity_km_per_mol": {"r²SCAN+rVV10": 0.0, "rev-vdW-DF2": 0.1, "PBEsol": 0.0}, "bond_Å": {"r²SCAN+rVV10": 1.872, "rev-vdW-DF2": 1.883, "PBEsol": 1.877}, "force_constant_eV_per_Å2": 14.3}], "strongest_left_out_for_their_coupling": ["wag of NH₂ on Si", "torsion of NH₂ on Si", "bend of NH on two Si", "skeletal bend at Si on two C and two N", "symmetric Si–C stretch of CH₃ on Si", "skeletal bend at N on two C and Si"], "agreement": "rev-vdW-DF2's wavenumbers lie a mean 2.7% below r²SCAN+rVV10's, and it agrees on the order of 73 of 73 pairs of bands 20 to 200 cm⁻¹ apart. PBEsol's wavenumbers lie a mean 3.1% below r²SCAN+rVV10's, and it agrees on the order of 73 of 73 pairs of bands 20 to 200 cm⁻¹ apart."}, "difference_spectrum": {"about": "r²SCAN+rVV10's harmonic spectrum of the moving groups alone, after the step less before, for a field along the normal, with Gaussian lines 20 cm⁻¹ wide at half height. These are its largest peaks above 1030 cm⁻¹ that come from the bands given, each as the km/mol of one line of the same height. A band that only shifts makes a loss beside a gain, though one of the two can be too low or too weak to be listed. Gases aren't included. Nor are any groups that were held, whose intensities can change by as much or more, as an adsorbate screens or turns them.", "peaks": [{"per_cm": 3618, "mostly": "antisymmetric N–H stretch of weakly hydrogen-bonded NH₂ on Si"}, {"per_cm": 3600, "mostly": "antisymmetric N–H stretch of weakly hydrogen-bonded NH₂ on Si"}, {"per_cm": 3462, "mostly": "symmetric N–H stretch of weakly hydrogen-bonded NH₂ on Si"}, {"per_cm": 3326, "mostly": "N–H stretch of hydrogen-bonded NH on two Si"}, {"per_cm": 3092, "mostly": "antisymmetric C–H stretch of CH₃ on Si"}, {"per_cm": 3003, "gain": 8.0, "mostly": "symmetric C–H stretch of CH₃ on Si"}, {"per_cm": 2925, "gain": 99, "mostly": "C–H stretch of CH₃ on N"}, {"per_cm": 1534, "mostly": "scissor of NH₂ on Si"}, {"per_cm": 1508, "mostly": "antisymmetric deformation of CH₃ on N"}, {"per_cm": 1461, "gain": 6.0, "mostly": "antisymmetric deformation of CH₃ on N"}, {"per_cm": 1288, "mostly": "rock of CH₃ on N"}, {"per_cm": 1257, "gain": 91, "mostly": "umbrella of CH₃ on Si"}], "held_groups": "By PBEsol's forces in fields of ±0.1 V/Å, and with each bond as a local mode, the held bonds' stretches' summed normal intensity goes from 220 to 193 km/mol for 19 N–H."}, "run_times": ["r²SCAN+rVV10 relaxation in VASP, after a rough warm-up in PBEsol, 2 runs (159 to 176 atoms): 837 to 1,896 s each on 32 vCPUs (AMD EPYC).", "r²SCAN+rVV10 force constants and dipole derivatives by finite differences in VASP, after a rough warm-up in PBEsol, 17 runs (159 to 176 atoms): 1,017 to 10,680 s each on 32 vCPUs (AMD EPYC, Intel Xeon).", "rev-vdW-DF2 relaxation in VASP, after a rough warm-up in PBEsol, 2 runs (159 to 176 atoms): 1,133 to 1,734 s each on 16 vCPUs (Intel Xeon).", "rev-vdW-DF2 force constants and dipole derivatives by finite differences in VASP, after a rough warm-up in PBEsol, 14 runs (159 to 176 atoms): 1,105 to 8,677 s each on 16 vCPUs (AMD EPYC, Intel Xeon).", "PBEsol relaxation in VASP, after a rough warm-up in PBEsol, 2 runs (159 to 176 atoms): 748 to 1,362 s each on 16 vCPUs (AMD EPYC).", "PBEsol force constants and dipole derivatives by finite differences in VASP, after a rough warm-up in PBEsol, 14 runs (159 to 176 atoms): 555 to 4,620 s each on 16 vCPUs (AMD EPYC, Intel Xeon).", "PBEsol Born charges by perturbation theory in VASP, after a rough warm-up in PBEsol, 2 runs (159 to 176 atoms): 4,001 to 4,456 s each on 16 vCPUs (AMD EPYC, Intel Xeon).", "PBEsol forces in two fields along the normal in VASP, after a rough warm-up in PBEsol, 2 runs (159 to 176 atoms): 367 to 707 s each on 16 vCPUs (AMD EPYC)."]}